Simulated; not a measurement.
{"formula": "Cu2FeGa", "space_group": "P4/mmm", "property": "magnetic moments under pressure", "method": {"name": "r²SCAN, from cells of slightly less and more volume with the shape and atoms relaxed, at 0 K", "program": "dft", "known_error": "In our tests of r²SCAN on three strongly magnetic metals, the net moment's fall with pressure was within 12% of the measured one in two of them, but three times too small in YFe₂, and in 29 crystals whose d ln m/d ln V was 1 or more, another meta-GGA found no magnetic order in half, and typically differed by a factor of two in the rest."}, "notes": ["The remaining notes are on the crystal's structure and ground state.", "r²SCAN puts the magnetic metals Cr, Fe and Co too low in energy beside many of their compounds, so one that has been made can seem unstable, most of all where that element is among its competing phases.", "r²SCAN can give a metal moments that are too large, or that the real one lacks, and can choose the wrong order."], "values": {"log_moment_slope_with_log_volume": 1.13, "hydrostatic_bulk_modulus_GPa": 144}, "structure": {"cell": {"a": 3.63, "c": 3.699}, "sites": [["Cu", "2e", 0, 0.5, 0.5], ["Fe", "1a", 0, 0, 0], ["Ga", "1c", 0.5, 0.5, 0]], "relaxed_in": "r²SCAN", "starting_structure": "a calculated one from the Alexandria database"}, "ground_state": {"method": "r²SCAN", "program": "dft", "energy_above_hull_meV_per_atom": 89, "magnetic_order": "antiferromagnetic"}, "notes_on_the_results": {"notes": ["With 2% less and more volume (steps of 0.02 in ln V), and the shape and atoms relaxed, in the same magnetic order, the pressure changes by +3.03 and −2.75 GPa, which is a bulk modulus of 144 GPa. Each 1% of volume changes a by 0.37% and c by 0.26%.", "The integral of the spin density's size, which is 0.73 μB per atom, changes by −2.30% when squeezed and by +2.21% when stretched, so d ln m/d ln V is 1.13."]}, "run_times": {"this_property": ["r²SCAN relaxation in a fixed cell, 7 runs (8 atoms, 968 k-points, spin-polarised, 1 step): 9 to 20 s each on 16 vCPUs, summing to 1.9 min."]}}